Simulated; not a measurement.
{"formula": "FeCr2Te4", "space_group": "C2/m", "property": "vacancy", "of": {"defect": "Cr vacancy", "ends_as": "Fe on Cr's site, 5.0 Å from a vacancy of Fe", "charge": 0}, "method": {"name": "r²SCAN supercell, relaxed in a fixed cell", "program": "dft", "known_error": "In 25 pure metals the vacancy's energy was 0.3 eV from the measured one on average and up to 1.1 eV off; no alloy or metallic compound was checked, and of magnetic compounds only two oxides, whose O vacancies were 0.3 and 0.9 eV too high."}, "notes": ["It is in a ferromagnetic supercell of 56 atoms that repeats every 10.8 Å.", "In the compound the chemical potential of Cr is at most its element's, and wherever it is lower, the vacancy costs less by as much.", "The values leave out spin–orbit coupling.", "The remaining notes are on the crystal's structure and ground state.", "r²SCAN can give a metal moments that are too large, or that the real one lacks, and can choose the wrong order."], "structure": {"cell": {"a": 13.922, "b": 4.091, "c": 6.976, "beta": 120.53}, "sites": [["Fe", "2a", 0, 0, 0], ["Cr", "4i", 0.2518, 0, 0.2612], ["Te", "4i", 0.1256, 0, 0.4597], ["Te", "4i", 0.3718, 0, 0.0379]], "relaxed_in": "r²SCAN", "starting_structure": "a calculated one from the Materials Cloud three-dimensional crystals database, as copied in the data set Massive Atomic Diversity"}, "values": {"formation_energy_with_its_atom_put_in_its_element_eV": 0.56, "the_same_with_no_atom_moved_eV": 1.54, "element_as": "antiferromagnetic bcc Cr (space group Im-3m)", "change_of_net_moment_muB": null}, "ground_state": {"method": "r²SCAN", "program": "dft", "energy_above_hull_meV_per_atom": 52, "magnetic_order": "ferromagnetic"}, "notes_on_the_results": {"notes": ["Relaxing moves the nearest atoms: 6 Te by between 0.07 Å inwards and 0.14 Å outwards; 1 Fe by 0.05 Å inwards. One Fe atom moves into the empty site and leaves its own, so the defect is an antisite, 5.0 Å from a vacancy of Fe. The distances that shorten by 0.4 Å or more, to under 3.6 Å, are 1 Fe–Te from 5.06 to 2.66 Å, 1 Fe–Te from 4.94 to 2.74 Å, 1 Fe–Te from 6.41 to 2.84 Å, 1 Fe–Te from 6.34 to 2.96 Å, 1 Fe–Te from 7.61 to 3.03 Å and 1 Fe–Fe from 7.21 to 3.04 Å.", "A learned potential (PET-OMat) gave DFT its first guess, and found no other low minimum by pushing the atoms around this vacancy. The potential also relaxed nearby atoms of other elements into the empty site. Only its lowest result was a further starting structure for DFT, with one Fe moved in from 5.0 Å away, though the nearest Fe lies at 3.0 Å. That led to the lowest form. No run began with a new bond between the anions around the site that the Fe left, which might lower the form with the moved Fe. A form with the site still empty could persist behind a barrier, which wasn't calculated. Such a search can miss a still lower form. Also relaxed: the same site from its first guess, 0.79 eV higher (its largest move is Fe's 0.19 Å).", "The net moment changed by −11.3 μB, which is so much that the whole supercell's magnetisation has probably changed. So it isn't given as the vacancy's own, and the energy includes any such change."]}, "run_times": {"this_property": ["The learned potential PET-OMat, relaxations of a supercell with a vacancy (55 atoms, 1 defect position): 41 s on 16 vCPUs (AMD EPYC).", "r²SCAN relaxation in a fixed cell (55 atoms, 18 k-points, spin-polarised, 4 steps): 6.7 min on 16 vCPUs (Intel Xeon).", "r²SCAN single point, 3 runs (spin-polarised): from 42 s (7 atoms, 1,024 k-points) to 19 min (55 atoms, 128 k-points) on 16 vCPUs (Intel Xeon), summing to 24 min.", "r²SCAN single point (7 atoms, 144 k-points, spin-polarised): 38 s on 4 vCPUs (Intel Xeon).", "r²SCAN relaxation in a fixed cell, 3 runs (18 k-points, spin-polarised): from 6.2 min (56 atoms, 4 steps) to 17 min (55 atoms, 6 steps) on 16 vCPUs (Intel Xeon), summing to 36 min.", "r²SCAN single point, 2 runs (55 atoms, 18 k-points, spin-polarised): 7.3 to 10 min each on 16 vCPUs (Intel Xeon).", "r²SCAN single point (55 atoms, 128 k-points, spin-polarised): 32 min on 32 vCPUs (Intel Xeon).", "Together these used 40 vCPU-hours.", "Its runs, timed or not, include those on the perfect crystal, but not any shared ones behind its element's energy.", "Besides those, the learned potential PET-OMat, relaxations with an atom of another element moved into the empty site: 10 min on 16 vCPUs (AMD EPYC), for 64 vacancies at once."]}}